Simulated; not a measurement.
{"formula": "PbB4O7", "space_group": "Pmn2_1", "property": "point defect", "of": {"defect": "C on O's site", "site": ["O", "4b", 0.2194, 0.872, 0.3197]}, "method": {"name": "HSE06 supercell at one k-point, with the atoms held where r²SCAN left them after a search in PBEsol, and corrected for its size", "program": "VASP 6.6.1, with our DFT code for the band gap and the permittivities, and pydefect 0.10.1 for the correction"}, "notes": ["In such a compound of Pb, HSE06's gap may be too wide as well as too narrow, and the levels' depths err with it.", "The remaining notes are on the crystal's structure and ground state.", "The gap in r²SCAN is typically 20 to 30% too narrow, by our tests.", "With spin–orbit coupling a gap in r²SCAN is usually too narrow, so it needn't be nearer the real one than the gap without."], "caution": "Some of these results are doubtful; see the notes after them.", "values": {"host_band_gap_eV": 5.63, "stable_charges": [4, 2, 0, -1, -2], "further_charges_may_be_stable": true, "transition_levels": [{"charges": "+4/+2", "above_valence_band_eV": 1.33, "below_conduction_band_eV": 4.3}, {"charges": "+2/0", "above_valence_band_eV": 1.79, "below_conduction_band_eV": 3.84}, {"charges": "0/-1", "above_valence_band_eV": 1.97, "below_conduction_band_eV": 3.65}, {"charges": "-1/-2", "above_valence_band_eV": 3.47, "below_conduction_band_eV": 2.15}]}, "structure": {"cell": {"a": 10.858, "b": 4.46, "c": 4.249}, "sites": [["Pb", "2a", 0, 0.1962, 0], ["B", "4b", 0.1221, 0.6741, 0.4926], ["B", "4b", 0.2485, 0.8233, 0.9653], ["O", "2a", 0, 0.7641, 0.3852], ["O", "4b", 0.1367, 0.7304, 0.8245], ["O", "4b", 0.1446, 0.3609, 0.419], ["O", "4b", 0.2194, 0.872, 0.3197]], "relaxed_in": "r²SCAN", "starting_structure": "a measured one from the Crystallography Open Database"}, "ground_state": {"method": "r²SCAN", "program": "our DFT code", "energy_above_hull_meV_per_atom": 0, "magnetic_order": "none"}, "notes_on_the_results": {"notes": ["Charges from +4 to −2 were calculated, in a supercell of 120 atoms whose images lie 9.6 Å apart. There, at one mean-value k-point, away from Γ, VASP relaxed 24 defect structures with PBEsol, and then, with r²SCAN, the best at each charge that the defect held. A relaxation stops, often at its first step in the second functional, once it is predicted to gain under 4 meV more in the first or 8 meV in the second, and that gain is counted. One that runs out of steps may have up to 50 meV left. The size correction (after Kumagai and Oba) uses a static permittivity of 12 to 22 by axis. Of three sites it is on the one that is lowest at a charge of −2, by 1.29 and 1.36 eV in PBEsol. Its other charges were started only there, and on another site its levels may differ. Of the four sites that O has, only three were calculated.", "VASP then ran HSE06 on seven of the defect's structures and on the perfect cell, with the atoms held. Those are the states that were stable in r²SCAN or might become so, and the hybrid hasn't tested any other charge. The valence-band top is the perfect cell's highest level, moved by r²SCAN's step from its k-point to the true top, and the gap of 5.6 eV is HSE06's by our DFT code. These values leave out spin–orbit coupling, which narrows the ground state's gap by 0.58 eV.", "As the Fermi level rises through the gap, the defect's charge goes from +4 to +2, then 0, then −1, then −2. (+4/+2) lies 1.33 eV above the valence-band top and 4.30 eV below the conduction-band bottom. It takes more than one electron at once (negative U), and there the charge +3 lies 0.90 eV higher. (+2/0) lies 1.79 eV above the valence-band top and 3.84 eV below the conduction-band bottom. It takes more than one electron at once (negative U), and there the charge +1 lies 0.68 eV higher. (0/−1) lies 1.97 eV above the valence-band top and 3.65 eV below the conduction-band bottom. (−1/−2) lies 3.47 eV above the valence-band top and 2.15 eV below the conduction-band bottom.", "Counting from the valence-band top, the study from r²SCAN's energies, in the same gap, has (+4/+2) at 1.37 eV; (+2/0) at 1.66 eV; (0/−1) at 1.95 eV; (−1/−2) at 3.60 eV.", "At a charge of −2, it has 3 B at 1.54 Å, where O had 3 B at 1.53 to 1.56 Å. At a charge of −1, with one unpaired electron and 64% of the atoms' spin on one C, it has 3 B at 1.56 Å, where O had 3 B at 1.53 to 1.56 Å. At a charge of 0, it has 3 B at 1.59 Å, where O had 3 B at 1.53 to 1.56 Å. At a charge of +2, it has 1 O at 1.29 Å and 2 B at 1.56 to 1.65 Å, where O had 3 B at 1.53 to 1.56 Å (of which 1 B is now 2.79 Å away), and lies 0.9 Å off the site, and one B atom has moved 0.8 Å off its site. At a charge of +4, it has 2 O at 1.24 to 1.30 Å and 1 B at 1.53 Å, where O had 3 B at 1.53 to 1.56 Å (of which 2 B are now 2.48 to 3.01 Å away), and lies 1.5 Å off the site, and one O atom has moved 0.9 Å towards the defect's site.", "At a charge of +2, HSE06 leaves a force of 0.7 eV/Å, net of any in the perfect cell, on an atom, so that state might gain up to some tenths of an eV by relaxing.", "No charge more positive than +4 was calculated, though it may reach one, so a level may be missing. Only the nearest neighbours are listed, so longer bonds may be left out."], "on_the_method": {"known_error": "Only two deep acceptors' levels were checked, which were 0.06 and 0.13 eV deeper than measured."}}, "run_times": {"this_property": ["Our DFT code, r²SCAN single point (24 atoms, 60 k-points): 11 s on 4 vCPUs (AMD EPYC).", "Our DFT code, HSE06 single point with band energies (24 atoms, 36 k-points, bands at 3 k-points): 42 s on 16 vCPUs (AMD EPYC).", "Our DFT code, r²SCAN single point with band energies (24 atoms, 147 k-points, bands at 4 k-points): 23 s on 4 vCPUs (Intel Xeon).", "Our DFT code, r²SCAN DFPT Γ-point phonons, permittivity and Born charges with their ground state (24 atoms, 60 k-points, further k-points of its own for the field's response): 50 s on 16 vCPUs (AMD EPYC).", "pydefect, finite-size charge corrections, 34 runs: 1 to 3 s each on 4 vCPUs (AMD EPYC), summing to 63 s.", "Its runs, timed or not, include those on the perfect crystal, and the semilocal search for the defect's structures."]}}